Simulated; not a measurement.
{"formula": "CaZn2Ge2", "space_group": "I4/mmm", "property": "relaxed structure and formation energy", "method": {"name": "r²SCAN", "program": "dft", "known_error": "On alloys and other crystals with few anions or none in our tests, it missed measured formation enthalpies by 0.05 eV per atom and volumes by 1.5% on average."}, "notes": ["A learned potential took the relaxation's first steps, and DFT finished it. No distortion of lower symmetry was looked for, except any that an order of spins or orbitals brings, so the crystal may be unstable against one.", "The hull is built from a list of measured and predicted phases of these elements, in the same method. Most of those were relaxed by a learned potential and then loosely by DFT, which in a few left the potential's cell as it was.", "The states at the Fermi level are averaged over about 0.1 eV.", "The formation energy is relative to fcc Ca, hcp Zn and diamond Ge.", "A real form can lie above another if it is made at high pressure or temperature. DFT can also misrank two forms, as r²SCAN puts rutile above anatase, and hcp Co above bcc."], "values": {"formation_energy_eV_per_atom": -0.37, "energy_above_hull_meV_per_atom": 23, "cohesive_energy_eV_per_atom": 2.93, "band_gap_eV": 0.0, "states_at_fermi_level_per_eV_per_atom": 0.21, "unenhanced_sommerfeld_coefficient_mJ_per_K2_per_mol_of_atoms": 0.49, "density_g_per_cm3": 5.47, "volume_Å3_per_atom": 19.18, "magnetic_order": "none", "dimensions_of_bonding": 3, "is_polar": false, "nearest_neighbours_Å": {"Ge–Ge": 2.48, "Zn–Ge": 2.55, "Ca–Ge": 3.26}, "neighbours": {"Ca": "8 Ge at 3.26 Å and 8 Zn at 3.40 Å", "Zn": "4 Ge at 2.55 Å, 4 Zn at 3.01 Å and 4 Ca at 3.40 Å", "Ge": "1 Ge at 2.48 Å, 4 Zn at 2.55 Å and 4 Ca at 3.26 Å"}, "lowest_mixture_of_other_formulas": [{"formula": "Ca2Zn6Ge3", "space_group": "P-62m", "share_of_atoms": 0.55, "formation_energy_eV_per_atom": -0.373, "structure_is_from": "OQMD"}, {"formula": "CaZnGe", "space_group": "P6_3/mmc", "share_of_atoms": 0.3, "formation_energy_eV_per_atom": -0.624, "structure_is_from": "the Materials Project"}, {"formula": "Ge", "share_of_atoms": 0.15}], "energy_above_that_mixture_meV_per_atom": 23}, "measured": ["Measured at an unlisted temperature: a = 4.210 Å and c = 10.850 Å (Zeitschrift für Naturforschung B 25, 1350, 1970; COD 7222658). The relaxed volume is 0.3% smaller. In the measured cell, the relaxed fractional coordinates put every atom within 0.04 Å of its measured place.", "Measured: volume 19.23 Å³/atom (diffraction)."], "structure": {"cell": {"a": 4.257, "c": 10.584}, "sites": [["Ca", "2a", 0, 0, 0], ["Zn", "4d", 0, 0.5, 0.25], ["Ge", "4e", 0, 0, 0.3827]], "relaxed_in": "r²SCAN", "before_relaxation": {"source": "a measured one from the Crystallography Open Database", "space_group": "I4/mmm", "cell": {"a": 4.21, "c": 10.85}, "sites": [["Ca", "2a", 0, 0, 0], ["Zn", "4d", 0, 0.5, 0.25], ["Ge", "4e", 0, 0, 0.386]]}}, "notes_on_the_results": {"notes": ["Another structure of this formula, one from Alexandria in space group P4/nmm, lies 6 meV per atom below the crystal. That structure has a formation energy of −0.375 eV per atom and 19.2 Å³ per atom, and is listed with 10 atoms in its primitive cell. On its own mesh of k-points, that structure's gap is zero in r²SCAN.", "The relaxed crystal is itself among the listed phases, one from the Materials Project, and the Materials Project or the COD lists a sample in its space group.", "No lower state came from starting with parallel spins.", "Its electrons could fill whole bands, but these overlap the next by at least 1.07 eV."]}, "run_times": {"relaxation_and_ground_state": ["r²SCAN single point, 5 runs (5 atoms): from 4 s (400 k-points, light settings) to 14 s (400 k-points, spin-polarised, light settings) on 4 vCPUs, summing to 40 s.", "r²SCAN relaxation (5 atoms, 400 k-points, 4 steps): 19 s on 4 vCPUs (Intel Xeon).", "r²SCAN single point with band energies (5 atoms, 512 k-points, bands at 187 k-points): 7 s on 4 vCPUs (AMD EPYC).", "Together these used 4.4 vCPU-minutes."]}}